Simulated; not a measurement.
{"material": "amorphous Si₃₅Al₃₄La₃₁ oxide", "family": "amorphous high-κ oxides", "design": {"base": "Al", "second": "La", "second_percent": 31, "third": "Si", "third_percent": 35, "fourth": null, "fourth_percent": 0, "nitrogen": 0}, "nominal_atomic_percent": {"Al": 12.71, "La": 11.59, "O": 62.62, "Si": 13.08}, "method": "One cell of this glass, which learned potentials quenched from the melt and DFT then relaxed. One cell's values scatter about the glass's. Springs kept the hot anions from pairing. So fast a quench leaves more disorder than a real glass has, and the composition may really crystallise or unmix. VASP then calculated the cells in r²SCAN+rVV10 at one k-point, without spin. A cell counts as relaxed if no force is over 0.15 eV/Å. A learned potential proposes how the ions follow a strain or a field, and directions in which it slides are pinned. That can leave one cell's modulus a fifth too high. The moduli are Voigt's averages, an upper bound. Neighbours are counted within 1.32 times the cation's usual distance to its three nearest anions, and their means are over the cations. The mean bond length averages each kind of bond's median. The formation energy is from the elements' crystals and molecules, whose runs had their own cutoff and k-meshes, with no correction. The electrons' responses are plain r²SCAN's. The spectrum is of independent electrons on a finer mesh, with the empty bands raised by HSE06's shift. Tauc's line is fitted where α is 30,000 to 200,000 per cm, and no gap is given where it ends well below the cells' lowest transitions. The index is at 633 nm, from ε∞ in a finite field, with that spectrum's dispersion.", "check_against_measurements": {"summary": "Against measurements on dense films and bulk glasses of oxides and oxynitrides, this method's mean error, and its root-mean-square error in a change, were: density 1% low and 5% (45 cases); Young's modulus 18% low and 21% (29 cases); index 1% high and 3% (34 cases); dielectric constant κ 3% low and 37% (76 cases); Tauc gap 13% low and 23% (31 cases, and 1 with no value). Over amorphous materials of all sorts, they were 1% high and 2% for 50 bond lengths, and 1% high and 13% for 53 coordination numbers. No formation energy or thermal conductivity was compared.", "properties": {"density": {"bar": "met", "least_change_taken_as_resolved": "12%"}, "Young's modulus": {"bar": "missed, with an error in a change of 21% (23% among films), against a bar of 11% and 64% for predicting no change", "least_change_taken_as_resolved": "26%"}, "refractive index": {"bar": "missed, with an error in a change of 4.1% among films, against a bar of 3.5% and 19% for predicting no change", "least_change_taken_as_resolved": "7%"}, "dielectric constant κ": {"bar": "missed, with an error in a change of 37% (45% among films), against a bar of 15% and 90% for predicting no change", "least_change_taken_as_resolved": "57%"}, "Tauc gap": {"bar": "missed, with an error in a change of 23%, against a bar of 9% and 39% for predicting no change", "least_change_taken_as_resolved": "26%"}, "mean bond length": {"bar": "missed, with an error in a change of 2.7% among films, against a bar of 2% and 22% for predicting no change", "least_change_taken_as_resolved": "4%"}, "mean coordination number": {"bar": "missed, with an error in a change of 13% (15% among films), against a bar of 10% and 69% for predicting no change", "least_change_taken_as_resolved": "17%"}}}, "atoms_in_the_cell": {"Al": 12, "La": 12, "O": 62, "Si": 13}, "density_g_per_cm3": 4.195, "youngs_modulus_gpa": 86.132, "mean_coordination": 5.081, "mean_bond_length_angstrom": 2.077, "formation_energy_ev_per_atom": -3.331, "static_dielectric_constant": 13.536, "refractive_index": 1.766, "tauc_gap_ev": 6.233, "bulk_modulus_gpa": 69.404, "shear_modulus_gpa": 33.303, "electronic_dielectric_constant": 3.065, "hse06_gap_between_levels_at_gamma_ev": 5.52, "failures": [], "structure_from_the_learned_potential": {"cubic_cell_side_angstrom": 10.996, "positions_angstrom": {"Al": [[8.037, 9.749, 10.804], [3.583, 7.081, 9.816], [5.012, 0.599, 3.186], [10.648, 0.35, 2.29], [2.259, 3.083, 10.27], [1.86, 6.023, 4.125], [0.494, 7.035, 6.994], [3.428, 1.205, 8.782], [10.264, 6.978, 2.378], [8.952, 1.61, 0.471], [0.721, 0.339, 10.538], [8.504, 5.062, 0.763]], "La": [[4.783, 9.748, 0.25], [7.976, 6.346, 5.941], [3.612, 7.957, 6.196], [4.79, 3.898, 4.947], [1.935, 9.194, 2.741], [5.43, 6.893, 2.802], [5.819, 2.415, 0.106], [9.79, 9.703, 5.344], [9.933, 3.73, 8.983], [7.987, 2.718, 4.235], [0.265, 3.724, 1.864], [7.124, 0.54, 8.065]], "O": [[7.081, 9.005, 1.214], [6.73, 2.613, 6.429], [6.963, 2.673, 8.979], [2.32, 1.468, 5.217], [7.428, 10.165, 6.118], [0.489, 0.249, 6.608], [0.733, 7.145, 3.281], [4.668, 6.847, 0.201], [0.833, 1.711, 2.965], [9.984, 7.722, 6.399], [9.307, 5.776, 10.346], [7.767, 10.178, 3.61], [0.799, 3.949, 10.468], [2.11, 1.31, 9.972], [5.491, 4.49, 10.337], [10.711, 7.478, 0.785], [8.436, 3.348, 0.335], [10.93, 10.19, 3.557], [3.22, 3.206, 0.725], [0.918, 4.539, 4.544], [6.468, 7.743, 7.162], [2.169, 5.156, 2.263], [3.661, 6.399, 4.264], [2.327, 9.762, 5.31], [5.812, 2.066, 3.735], [8.996, 8.513, 10.078], [9.586, 5.325, 2.131], [6.997, 5.875, 1.022], [3.249, 5.687, 8.867], [2.367, 8.218, 10.345], [3.052, 3.037, 3.321], [3.072, 0.282, 7.39], [0.593, 9.998, 9.453], [3.379, 3.07, 8.832], [3.115, 4.39, 6.523], [6.485, 8.087, 4.576], [4.543, 8.179, 8.794], [6.7, 9.433, 9.44], [9.438, 1.45, 7.944], [0.012, 5.305, 7.141], [9.431, 4.35, 5.2], [1.729, 8.255, 7.731], [4.915, 0.759, 9.534], [5.267, 10.418, 4.481], [5.378, 4.481, 7.61], [5.449, 0.501, 1.487], [7.814, 0.545, 10.597], [10.47, 1.567, 10.639], [1.685, 6.882, 5.707], [0.936, 10.76, 1.166], [0.101, 7.317, 9.185], [9.24, 10.195, 1.371], [4.86, 4.57, 2.345], [9.466, 1.222, 5.324], [4.089, 8.752, 2.128], [8.949, 7.986, 2.994], [3.222, 0.46, 2.997], [6.679, 6.766, 9.57], [0.151, 2.903, 6.652], [9.403, 1.685, 2.187], [6.709, 5.032, 4.528], [8.038, 4.664, 7.687]], "Si": [[1.219, 8.562, 9.238], [2.086, 0.132, 6.126], [5.963, 5.928, 10.752], [8.266, 9.301, 2.323], [9.957, 7.289, 10.378], [6.795, 3.646, 7.702], [10.362, 1.48, 6.624], [2.302, 1.619, 3.606], [6.649, 9.683, 4.782], [3.759, 4.458, 7.958], [10.931, 4.332, 5.81], [6.192, 8.034, 8.688], [3.378, 4.102, 2.076]]}}, "structure_relaxed_by_dft": {"cubic_cell_side_angstrom": 10.984, "positions_angstrom": {"Al": [[8.04, 9.73, 10.786], [3.551, 7.084, 9.816], [5.015, 0.588, 3.182], [10.645, 0.352, 2.274], [2.246, 3.086, 10.25], [1.863, 6.014, 4.139], [0.493, 7.018, 7.015], [3.42, 1.207, 8.771], [10.251, 6.969, 2.396], [8.924, 1.611, 0.483], [0.7, 0.352, 10.509], [8.484, 5.05, 0.776]], "La": [[4.799, 9.741, 0.227], [7.966, 6.344, 5.922], [3.611, 7.929, 6.211], [4.789, 3.891, 4.939], [1.938, 9.167, 2.697], [5.441, 6.886, 2.789], [5.804, 2.422, 0.124], [9.816, 9.678, 5.342], [9.907, 3.723, 8.963], [7.997, 2.695, 4.228], [0.269, 3.731, 1.867], [7.131, 0.552, 8.066]], "O": [[7.087, 8.981, 1.215], [6.706, 2.608, 6.427], [6.973, 2.687, 8.982], [2.311, 1.464, 5.201], [7.447, 10.144, 6.124], [0.5, 0.233, 6.611], [0.733, 7.134, 3.296], [4.658, 6.85, 0.198], [0.836, 1.71, 2.939], [9.971, 7.7, 6.395], [9.293, 5.751, 10.344], [7.768, 10.202, 3.6], [0.786, 3.954, 10.462], [2.088, 1.315, 9.943], [5.46, 4.486, 10.321], [10.69, 7.468, 0.797], [8.38, 3.336, 0.376], [10.928, 10.181, 3.542], [3.206, 3.199, 0.717], [0.93, 4.523, 4.538], [6.394, 7.729, 7.128], [2.172, 5.162, 2.253], [3.66, 6.4, 4.26], [2.327, 9.741, 5.292], [5.805, 2.068, 3.714], [8.985, 8.487, 10.053], [9.563, 5.32, 2.147], [6.982, 5.876, 1.012], [3.232, 5.694, 8.851], [2.35, 8.239, 10.356], [3.051, 3.041, 3.314], [3.089, 0.276, 7.375], [0.556, 9.998, 9.424], [3.371, 3.07, 8.818], [3.107, 4.38, 6.505], [6.524, 8.085, 4.546], [4.522, 8.194, 8.817], [6.706, 9.417, 9.409], [9.436, 1.435, 7.946], [0.01, 5.288, 7.145], [9.433, 4.327, 5.19], [1.728, 8.249, 7.735], [4.901, 0.762, 9.541], [5.273, 10.414, 4.496], [5.367, 4.491, 7.604], [5.461, 0.489, 1.485], [7.802, 0.536, 10.584], [10.446, 1.584, 10.648], [1.682, 6.852, 5.726], [0.939, 10.744, 1.142], [0.107, 7.296, 9.179], [9.24, 10.19, 1.358], [4.865, 4.563, 2.323], [9.471, 1.217, 5.318], [4.101, 8.745, 2.122], [8.952, 7.993, 3.013], [3.227, 0.458, 2.979], [6.661, 6.757, 9.543], [0.164, 2.89, 6.661], [9.388, 1.683, 2.202], [6.698, 5.038, 4.522], [8.027, 4.672, 7.665]], "Si": [[1.204, 8.567, 9.236], [2.095, 0.122, 6.113], [5.944, 5.924, 10.73], [8.269, 9.301, 2.325], [9.946, 7.264, 10.371], [6.782, 3.652, 7.697], [10.363, 1.465, 6.627], [2.303, 1.619, 3.591], [6.665, 9.682, 4.779], [3.745, 4.46, 7.947], [10.933, 4.316, 5.811], [6.166, 8.027, 8.665], [3.377, 4.099, 2.064]]}}, "run_times": ["melt and quench on the learned potential PET-MAD-S 1.6 (99 atoms): 8,271 s on 4 vCPUs (AMD EPYC).", "r²SCAN+rVV10 relaxation in VASP, 6 runs (99 atoms): 288 to 1,444 s each on 16 vCPUs (AMD EPYC, Intel Xeon).", "r²SCAN response to a field in VASP, 4 runs (99 atoms): 1,166 to 2,771 s each on 16 vCPUs (AMD EPYC, Intel Xeon).", "r²SCAN+rVV10 force constants in VASP, 4 runs (99 atoms): 640 to 1,504 s each on 16 vCPUs (AMD EPYC, Intel Xeon).", "r²SCAN+rVV10 elastic constants in VASP, 6 runs (99 atoms): 981 to 2,407 s each on 16 vCPUs (AMD EPYC, Intel Xeon).", "HSE06 levels in VASP, 4 runs (99 atoms): 160 to 325 s each on 16 vCPUs (AMD EPYC, Intel Xeon).", "r²SCAN optical spectrum in VASP, 4 runs (99 atoms): 709 to 937 s each on 16 vCPUs (AMD EPYC).", "melt and quench on the learned potential PET-MAD-S 1.6 (with VASP's single points, to correct its pressure), 5 runs (99 atoms): 7,376 to 8,951 s each on 4 vCPUs (AMD EPYC).", "r²SCAN response to a field in VASP (again, by damped steps, as the Born charges had missed their sum rule) (99 atoms): 2,907 s on 16 vCPUs (AMD EPYC)."]}